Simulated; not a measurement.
{"subject": "Diffusion of one Mo adatom on W(110) with Zr in a quarter of its top layer", "series": ["Adatoms on W(110) with Zr in a quarter of its top layer, in which the adatom changes", "Mo adatoms on W(110), with a solute in a quarter of its top layer, in which the solute changes"], "substrate": "The cell has W₆₀Zr₄ and one adatom, in 10.95 × 10.95 Å at 109°, and is 22.2 Å high. It was cut from the bcc crystal (a = 3.162 Å in r²SCAN+rVV10), with close-packed rows along x, and its lowest 32 atoms are held. The added element's arrangement is a chosen model, p(2×2), and wasn't compared with others, such as mixed, clustered or misfitted ones. The clean slab was relaxed in each semilocal method, also from one random shake, which found nothing lower by over 0.02 eV. No other reconstruction was tried, whatever the real face does.", "method": {"r²SCAN+rVV10": "Plane-wave PAW in the DFT code, with a cutoff of 450 eV (the middle of a smooth one), 3 × 3 k-points centred on Γ, Gaussian smearing of 0.15 eV extrapolated to zero, and a dipole correction. Spin is collinear, with a free moment. Each site and saddle is converged to 0.03 eV/Å on DFT's own forces, and each saddle's DFT curvature along its path is negative or nearly zero, unless a doubt says otherwise. Forces had an SCF tolerance of 1e-6 eV an atom, which is looser than the default. Each energy had the default, and the program's search for lower electronic states.", "PBEsol": "Converged in the same way at its own lattice constant (-0.2%), with a cutoff of 420 eV. Its points began at r²SCAN+rVV10's, and it had no search of its own for other sites or paths.", "RPBE": "Converged in the same way at its own lattice constant (+1.1%), with a cutoff of 420 eV. Its points began at r²SCAN+rVV10's, and it had no search of its own for other sites or paths.", "search": "The learned potential PET-MAD-S v1.6.0 and then PET-OMAD-S v1.0.0, corrected to this case's 19 r²SCAN+rVV10 points, proposed the structures. From 14 unlike places it found 1 site and traced 3 paths between sites, and 2 exchanges with one surface atom, of which DFT followed the lowest if it came within about 0.6 eV of the hops. Every energy here is DFT's, but which sites a saddle joins, and the stability of each point in other directions, rest on that corrected potential. An exchange that DFT didn't follow can still end far below the adatom's lowest site.", "left_out": "The energies have no zero-point or thermal part, and no spin–orbit coupling. The cell is neutral, and the surface has no defects but those named."}, "known_errors": ["No measurement on a strained, capped, alloyed or partly covered metal was compared. Against 87 measured barriers on flat faces, mostly of metals, r²SCAN+rVV10's median error is 26% (0.08 eV), more often too high than too low, which misses our mark of 20%. Between cases that share an adatom or a substrate and differ by over 0.1 eV, it has the right order in 169 of 186 pairs, with a mean error of 47% of the mean difference. The measurements have errors too, and those of different laboratories sometimes differ severalfold. On the 67 that all three have, the median errors are 25% in r²SCAN+rVV10, 26% in PBEsol and 19% in RPBE.", "Against 26 measured adsorption energies of metal atoms, nearly all on metals, r²SCAN+rVV10's median error is 26% (0.53 eV; always guessing the measured median gives 15%), and it binds too strongly in 21. That misses our mark of 10%.", "A harder search from other starts, begun on another potential, was made for 24 random cases of this sort. It changed none of 31 barriers by over 0.03 eV, and 2 more had a value in only one of the searches. Rearranged structures are only met by chance, and it met one over 0.1 eV below the usual search's lowest in 1 of those cases. In one its lowest site was 1.6 eV (20%) higher.", "In 15 random cases on flat metals, two more layers with a finer k-mesh and more vacuum changed barriers by a mean of 0.01 eV (2% of their mean size) and at most 0.03 eV, and adsorption energies by a mean of 0.04 eV (1% or less of their mean size) and at most 0.14 eV. In 1 case the larger cell gave no barrier. In one more the two cells' lowest sites were unlike structures, 2.8 eV apart.", "In 11 random cases on flat metals, a wider cell changed barriers by a mean of 0.01 eV (3% of their mean size) and at most 0.07 eV, and adsorption energies by a mean of 0.04 eV (1% of their mean size) and at most 0.11 eV. In one more the two cells' lowest sites were unlike structures, 1.1 eV apart."], "meanings": "An adsorption energy is from the clean slab and the free atom, and is negative where the atom binds. A barrier for hopping is the highest saddle on the lowest route that was found from the adatom's lowest site to a copy of it, less that site's energy. A structure counts as rearranged, and not as a site, if an atom of the slab has left its place, or if the adatom lies over 2 Å below where it would touch the slab from above (by covalent radii).", "energies_eV": {"barrier for hopping, in the easiest direction": {"r²SCAN+rVV10": 2.128, "PBEsol": 2.16, "RPBE": 2.055}, "adsorption energy": {"r²SCAN+rVV10": -5.235, "PBEsol": -6.219, "RPBE": -5.061}}, "agreement_between_methods": ["The barrier for hopping spans 0.105 eV among these 3 methods, or 5% of their mean size.", "The adsorption energy spans 1.158 eV among these 3 methods, or 21% of their mean size.", "They agree on the sign of each energy that more than one of them gives."], "rates_per_second": {"about": "At 25, 100, 250 and 400 °C, for crossing one copy of that saddle from the site that its barrier counts from, by transition-state theory with no tunnelling or recrossing. Every method takes r²SCAN+rVV10's prefactors, which treat the adatom alone, on a held slab, as a quantum harmonic oscillator. The prefactors haven't been checked against measurements, and an error of 0.1 eV in a barrier changes a rate 49-fold at 25 °C and 5.6-fold at 400 °C.", "hopping, in the easiest direction": {"prefactor": "1.1e13, 1.1e13, 1.0e13, 1.0e13 (from vibrations of 3.3, 3.8 and 7.5 THz at the site, and 1.7 and 5.3 THz across the saddle)", "r²SCAN+rVV10": "1.2e-23, 1.9e-16, 3.3e-8, 1.2e-3", "PBEsol": "3.3e-24, 7.1e-17, 1.6e-8, 7.0e-4", "RPBE": "2.0e-22, 1.9e-15, 1.7e-7, 4.3e-3", "fastest_over_slowest": "60, 26, 10, 6.1"}}, "routes_in_r²SCAN+rVV10": {"barrier for hopping, in the easiest direction": "Routes of this height span the whole plane. On the corrected potential one of them has 2 moves, of 3.3 and 3.4 Å, and advances by (5.5, 0.0) Å."}, "sites_and_saddles_in_r²SCAN+rVV10": {"lowest site": {"place": "a threefold site", "nearest_neighbours_A": "2 W at 2.48, 1 W at 2.53", "height_over_the_clean_slab's_outermost_atom_A": 1.5, "most_displaced_atom_of_the_slab": "W, by 0.10 Å", "adatom's_Bader_charge_e": -0.29, "adatom's_Hirshfeld_moment_muB": 0.0, "change_in_the_work_function_eV": -0.37, "atoms_around_the_adatom_A": "Mo 0.00 0.00 0.00; W -0.43 -1.61 -1.84; W 1.37 0.94 -1.84; W -1.43 1.01 -1.83; Zr 2.31 -1.63 -1.46; Zr -3.17 -1.61 -1.48; Zr 0.46 3.53 -1.48; W 0.49 -0.35 -4.02"}, "saddle of the hop": {"energy_over_the_lowest_site_eV": 2.128, "place": "0.6 Å from the site atop an atom", "nearest_neighbours_A": "1 W at 2.32, 1 Zr at 2.90", "height_over_the_clean_slab's_outermost_atom_A": 1.82, "most_displaced_atom_of_the_slab": "Zr, by 0.06 Å", "adatom's_Bader_charge_e": -0.1, "adatom's_Hirshfeld_moment_muB": 2.5, "cell's_moment_muB": 2.46, "change_in_the_work_function_eV": -0.39, "adatom's_rough_share_of_the_motion_along_the_path": 0.94, "atoms_around_the_adatom_A": "Mo 0.00 0.00 0.00; W 0.60 -0.08 -2.24; Zr -2.21 -0.09 -1.87; W -0.36 2.49 -2.15; W -1.25 -2.64 -2.17; W 1.50 -2.67 -2.17; Zr 3.33 -0.09 -1.81; W 2.39 2.49 -2.21"}}, "clean_surface": {"work_function_eV": {"r²SCAN+rVV10": 4.57, "PBEsol": 4.48, "RPBE": 4.26}, "top_layer's_d_band_centre_from_the_Fermi_level_eV": {"r²SCAN+rVV10": {"W": 0.19, "Zr": 1.6}}}, "free_atom": {"moment_muB": {"r²SCAN+rVV10": 6.0, "PBEsol": 6.0, "RPBE": 6.0}}, "run_times": ["r²SCAN+rVV10 relaxation of a bulk metal in the DFT code (1 atoms): 9 s on 8 vCPUs (AMD EPYC).", "r²SCAN+rVV10 relaxation of a clean slab (64 atoms): 377 s on 16 vCPUs (AMD EPYC).", "search for sites and paths on the learned potential PET-MAD-S v1.6.0 (65 atoms): 338 s on 8 vCPUs (AMD EPYC).", "r²SCAN+rVV10 single points that steer the search in the DFT code, 6 runs (65 atoms): 141 to 637 s each on 16 vCPUs (AMD EPYC, AMD EPYC 9755).", "search for sites and paths on the learned potential PET-OMAD-S v1.0.0, corrected to the DFT points so far, 2 runs (65 atoms): 243 to 252 s each on 8 vCPUs (AMD EPYC, Intel Xeon).", "r²SCAN+rVV10 points that settle a minimum, and its search for lower states, in the DFT code (65 atoms): 718 s on 16 vCPUs (AMD EPYC).", "r²SCAN+rVV10 points that settle a saddle, and its search for lower states, in the DFT code (65 atoms): 915 s on 16 vCPUs (AMD EPYC).", "r²SCAN+rVV10 single point of a clean slab, with the search for lower states, in the DFT code (64 atoms): 601 s on 16 vCPUs (Intel Xeon).", "r²SCAN+rVV10 states of a free atom in the DFT code (1 atoms): 25 s on 8 vCPUs (AMD EPYC).", "r²SCAN+rVV10 single points for the adatom's vibrations in the DFT code, 2 runs (65 atoms): 481 to 810 s each on 16 vCPUs (AMD EPYC, Intel Xeon 6975P-C).", "PBEsol relaxation of a bulk metal in the DFT code (1 atoms): 8 s on 8 vCPUs (AMD EPYC).", "PBEsol relaxation of a clean slab, 2 runs (64 atoms): 26 to 227 s each on 16 vCPUs (AMD EPYC, Intel Xeon 6975P-C).", "PBEsol single point of a clean slab, with the search for lower states, in the DFT code (64 atoms): 391 s on 16 vCPUs (Intel Xeon).", "PBEsol states of a free atom in the DFT code (1 atoms): 10 s on 8 vCPUs (AMD EPYC).", "PBEsol points that settle a minimum, and its search for lower states, in the DFT code (65 atoms): 300 s on 16 vCPUs (AMD EPYC).", "PBEsol points that settle a saddle, and its search for lower states, in the DFT code (65 atoms): 443 s on 16 vCPUs (AMD EPYC).", "RPBE relaxation of a bulk metal in the DFT code (1 atoms): 7 s on 8 vCPUs (AMD EPYC).", "RPBE relaxation of a clean slab, 2 runs (64 atoms): 24 to 621 s each on 16 vCPUs (AMD EPYC, Intel Xeon).", "RPBE single point of a clean slab, with the search for lower states, in the DFT code (64 atoms): 670 s on 16 vCPUs (Intel Xeon Platinum 8375C).", "RPBE states of a free atom in the DFT code (1 atoms): 9 s on 8 vCPUs (AMD EPYC).", "RPBE points that settle a minimum, and its search for lower states, in the DFT code (65 atoms): 785 s on 16 vCPUs (AMD EPYC).", "RPBE points that settle a saddle, and its search for lower states, in the DFT code (65 atoms): 903 s on 16 vCPUs (Intel Xeon)."]}